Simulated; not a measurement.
{"fragment": "F", "formula": "F", "covered_by": "Si*, 16 in the cell, or 15.7 a nm²", "face": "Ru(0001)", "about": "Part of a network of reactions for the thermal atomic layer deposition of Ru on itself. The slab was cut from the crystal at rev-vdW-DF2's lattice (a = 2.711, c = 4.276 Å), and is 6.4 Å thick, with its lowest 50% of atoms held. In rev-vdW-DF2's tests of this slab with Cl, CO and an adatom, a finer k-mesh than the energies' moved an energy of adsorption by up to 0.01 eV (0.5%), a wider cell (where the site was the same) by 0.01 eV (0.6%), and more held layers by 0.07 eV (3.3%), where the percentages are of those energies' mean size.", "method": "Plane-wave PAW DFT in our DFT code. rev-vdW-DF2 made the structures and vibrations, from starts that learned potentials proposed, and r²SCAN+rVV10, optB88-vdW and RPBE are single points on those structures. optB88-vdW is close kin to rev-vdW-DF2, so their agreement shows little. RPBE has no dispersion, so it binds large fragments too weakly, to the slab and to each other. A star marks what is adsorbed. Energies are electronic, with no zero-point energy unless they say so. PET-MAD ran with D3 dispersion. The slab is Ru64, with its lowest 32 atoms held, in a cell of 1.02 nm² by 22.5 Å, with a dipole correction. Its k-mesh is 2×2 shifted for structures and 3×3 shifted for energies, which are extrapolated from a Gaussian smearing of 0.2 eV. Each energy had a search for lower electronic states. rev-vdW-DF2's also tested for a magnet, and the other methods have spin only where it found one. In a bond or a structure the slab's atoms are marked (s) and the layer's (l), and z is from the slab's highest atom under the layer alone. Atoms count as bonded within 1.22 times the sum of their covalent radii plus 0.1 Å, and hollows of different stacking aren't told apart. Wavenumbers are with the slab held still, so by the reduced mass the stretch of a bond to one of its atoms is too low, by up to about half where that atom is much the lighter. The layer is held still too, so the stretch of a heavy atom's bond to one of its light atoms can be several times too low. The layer serves as the surface. Its atoms stay near their places in the lowest arrangement found in which all touch the slab, and none of the slab's moves by over about 1.8 Å. Each energy is taken against that layer alone. Whatever the equation names is added to the whole layer. Whether such a layer would form, or last at a process's temperature, isn't tested here.", "the_layer_alone_in_rev-vdW-DF2": {"copies_by_their_bonds": {"Si to 3 Ru": 16}, "contacts_of_bonding_length_between_copies": {"Si–Si": 48}}, "known_errors": ["Against 9 binding energies of H, O and small molecules on Ru, Rh and Ir, derived from measurements, the mean absolute error was 0.33 eV (29% of the mean size) in rev-vdW-DF2, 0.49 (43%) in r²SCAN+rVV10, 0.33 (29%) in optB88-vdW and 0.29 (25%) in RPBE. In rev-vdW-DF2, all of them were too strong. RPBE's error is mostly that of NH₃ and two alkanes, which it binds too weakly or not at all. In rev-vdW-DF2, 7 differences between them of over 0.2 eV (0.61 on average) were 25% off, and 100% had the right sign. So rev-vdW-DF2 missed our pass mark (0.2 eV and 25%, with differences under 50% off and 85% right in sign). Trends between faces are barely tested. No measured case had a halogen, a precursor or a large ligand, or was on Mo or a compound.", "That check is of clean faces. Among spectators only two values were checked, water's binding among O on Ru and CO's barrier to burning among O on Rh (with 0.44 of a layer, against the measured 0.5), and the mean absolute error was 0.18 eV (20% of the mean size) in rev-vdW-DF2, 0.33 (37%) in r²SCAN+rVV10, 0.18 (21%) in optB88-vdW and 0.27 (30%) in RPBE. These are too few for a pass.", "A lower arrangement may exist. A fragment that is no step's reactant has seldom had such a start.", "Of 161 random states and tops on covered faces, a search twice as long from another seed found one lower by over 0.1 eV for 29 (18%), by 1.12 eV at most, and only a higher one for 25. It found one for 1 of the 2 that had none.", "In 14 random cases with no spin in the narrower cells, VASP's r²SCAN+rVV10 gave the saddles' heights over their two ends within 0.008 eV of this program's on average (1.0% of their mean size), and 0.04 eV at worst."], "search": "The learned potential PET-MAD relaxed 32 starts. Another learned potential relaxed the lowest again, with more starts. DFT relaxed 1 of the proposed structures.", "reaction": "F(g) → F*", "its_energy_eV": {"covered": {"rev-vdW-DF2": -4.97, "r²SCAN+rVV10": -5.03, "optB88-vdW": -4.95, "RPBE": -4.43, "range": "0.60 eV, 12% of their mean size (0.08 eV without RPBE)", "signs": "agree"}, "clean": {"rev-vdW-DF2": -4.28, "r²SCAN+rVV10": -4.22, "optB88-vdW": -4.25, "RPBE": -3.74}}, "rise_from_the_clean_face_eV": {"rev-vdW-DF2": -0.69, "r²SCAN+rVV10": -0.81, "optB88-vdW": -0.7, "RPBE": -0.69, "range": "0.12 eV, 17% of their mean size (0.12 eV without RPBE)", "signs": "agree"}, "in_rev-vdW-DF2": {"bonded": "F to 1 Si", "bonded_on_the_clean_face": "F to 3 Ru", "bonds_to_the_slab_Å": {"F1–Si(l)": [1.62]}, "bader_charge_e": -0.87, "work_function_eV": {"the_layer_alone": 5.33, "with_it": 5.42}, "structure_Å": "F1 0.00 0.00 3.49; Si(l) -0.02 0.01 1.87"}, "doubts": ["Some of these results are doubtful; see the notes after them."], "notes_on_the_results": {"doubts": ["The layer itself may not last. In rev-vdW-DF2 a structure of it in which a copy rose out of contact with the slab lay 0.62 eV lower, and was set aside."]}, "run_times": ["a search for a fragment's layers with the learned potential PET-MAD (86 atoms): 1,168 s on 16 vCPUs (AMD EPYC).", "anneals by molecular dynamics, and relaxations with a learned potential, and not DFT (80 atoms): 99 s on one shared H100.", "relaxations with a learned potential, and not DFT, 2 runs (80 to 81 atoms): 1 to 5 s each on one shared H100.", "rev-vdW-DF2 relaxation of a slab in our DFT code, 5 runs (80 to 81 atoms): 40 to 111 s each on 16 vCPUs (AMD EPYC, Intel Xeon).", "rev-vdW-DF2 single point on a slab in our DFT code, with a search for lower electronic states, 3 runs (80 to 81 atoms): 19 to 255 s each on 16 vCPUs (AMD EPYC).", "a search for a fragment's poses with the learned potential PET-MAD (81 atoms): 131 s on 16 vCPUs (Intel Xeon).", "r²SCAN+rVV10 single point on a slab in our DFT code, with a search for lower electronic states, 2 runs (80 to 81 atoms): 103 to 202 s each on 16 vCPUs (AMD EPYC, Intel Xeon).", "optB88-vdW single point on a slab in our DFT code, with a search for lower electronic states, 2 runs (80 to 81 atoms): 30 to 42 s each on 16 vCPUs (AMD EPYC).", "RPBE single point on a slab in our DFT code, with a search for lower electronic states, 2 runs (80 to 81 atoms): 25 to 54 s each on 16 vCPUs (AMD EPYC).", "rev-vdW-DF2 force constants of an adsorbate by finite differences in our DFT code (81 atoms): 181 s on 16 vCPUs (Intel Xeon)."]}